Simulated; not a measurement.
{"material": "amorphous SiO₂/largely crystalline HfO₂ with an oxide layer of 50% Ce and 50% Sr", "family": "dipole layers between amorphous silica and largely crystalline hafnia", "design": {"dopant": "Sr", "codopant": "Ce", "share": 50}, "added_cations_1e14_per_cm2": {"Ce": 3.63, "Sr": 3.63}, "method": "Learned potentials made this structure. NEP89 quenched the two films, and PET-MAD relaxed them, and then, with every mass set to 25 u, melted the middle of the stack at 5000 K, held it at 3200 K for 4.5 ps, cooled it to 1400 K in 9 ps and then to 100 K, and relaxed it. r²SCAN at 500 eV (PAW, Γ point, dipole correction) then relaxed it for up to 12 steps, towards 0.12 eV/Å. Atoms tagged 0 stayed where the potentials put them, and those tagged 2 moved as one body. The undoped stacks' and crystalline oxides' values were calculated beforehand in the DFT code, with the same PAW files. A threshold shift is the vacuum step of a blank, which is the same stack with a layer of HfO₂, less this stack's.", "check_against_measurements": "This method missed its check: for six elements, differences between mean shifts were 0.32 V off, where 0.25 was allowed and predicting no change gives 0.44. That supports a large change's direction, and not its size. The other quantities are unchecked. No measured shift was compared for Ce. Measured with Sr alone, in other stacks: the most negative of five caps of unknown dose (Kirsch et al., Applied Physics Letters, 2008), whose shifts were 0.25 to 0.6 V in size (Sivasubramani et al., VLSI Symposium 2007).", "limits": "There is no silicon channel, gate metal or fixed charge, and the layer was put at the interface by hand. The potentials have no explicit long-range electrostatics. PET-MAD's energies favour large dipoles more than r²SCAN's do, so it probably exaggerates differences between layers. The slab's free faces can set its gap. The melt's height is fixed by an assumed volume for each oxide, which the added thickness mostly repeats.", "note": "This is one small glass. Its step scatters from glass to glass by 0.6 to 1.2 V, depending on the layer, so only the mean of many is a prediction. A state's shares are as the DFT code divides it among the atoms, and another division would give other shares.", "zero_of_the_shifts": "The blank only adds HfO₂ to HfO₂, which should shift nothing, yet its vacuum step lies 0.26 ± 0.05 V from that of the stack with no layer, for an unknown cause. So the zero of these shifts is unsure by about that much, and those from the blank were mostly more negative than the measured ones.", "threshold_shift_of_all_cells_V": {"mean": -0.709, "standard_error": 0.071, "cells": 123, "mean_from_the_stack_with_no_layer": -0.44}, "r2SCAN": {"vacuum_step_hafnia_less_silica_eV": -1.968, "slab_gap_eV": 0.67, "highest_filled_state_shares": {"O": 0.94, "Si": 0.05, "Hf": 0.0, "Sr": 0.01, "Ce": 0.0}, "lowest_empty_state_shares": {"O": 0.05, "Si": 0.0, "Hf": 0.0, "Sr": 0.0, "Ce": 0.95}, "threshold_shift_V": 0.293, "largest_force_left_eV_per_angstrom": 0.106, "dopants": {"Ce": {"effective_coordination_number": 5.25, "oxygen_bond_angstrom": 2.215, "share_of_its_oxygens_on_Si": 0.35, "share_of_its_oxygens_on_Hf": 0.6}, "Sr": {"effective_coordination_number": 5.86, "oxygen_bond_angstrom": 2.509, "share_of_its_oxygens_on_Si": 0.46, "share_of_its_oxygens_on_Hf": 0.5}}, "Si_O_Si_bridges": 41, "oxygens_on_one_Si": 14, "O_O_bonds": 0}, "structure_from_the_learned_potentials": {"cell_angstrom": [10.5, 10.5, 29.0], "elements": "O O O Si O O O Si Si Si O O O O Si O O O O O O O O O O Si Si O O O Si Si O Si O O Si O O O Si Si Si O Si O O Si O O O O O O O O Si O Si O O Si Si O Si O Si Si O Si O O O Hf O O Hf O O Hf O O O Hf O O Hf Hf Hf O O Hf Hf O O O Hf Hf O O O O O O O Hf O Hf Hf Hf O O O O O O O Hf O O Hf O O Hf O Hf O O O Hf Hf O Hf O O O O O O O O Hf Hf O Sr O Sr O O Sr O O Ce O Ce O O O O Ce O O Sr Ce", "tags": "10011101101011011000001010011010111000100000101001110010001011000011011122122111111212222111221121222212211112121222111122112111111121211222212111111111111111111111", "positions_angstrom": [[8.133, 10.132, 11.886], [8.244, 7.063, 5.051], [1.873, 1.411, 6.87], [5.324, 2.548, 14.4], [3.823, 2.318, 14.976], [2.351, 6.263, 10.038], [1.326, 9.439, 7.139], [7.729, 6.208, 10.872], [9.984, 2.643, 9.548], [7.905, 9.722, 8.347], [1.106, 9.791, 11.763], [9.821, 8.393, 6.329], [2.406, 2.438, 19.595], [3.945, 9.802, 14.249], [4.308, 3.884, 6.26], [9.88, 4.663, 17.814], [5.651, 3.236, 10.24], [9.495, 9.501, 8.676], [7.973, 9.884, 5.136], [5.726, 4.216, 5.536], [7.394, 2.097, 5.404], [3.8, 10.243, 7.365], [9.125, 9.694, 14.964], [7.485, 3.846, 7.453], [7.484, 5.948, 9.263], [7.238, 3.66, 5.84], [0.405, 1.994, 6.62], [0.737, 2.745, 10.47], [9.172, 6.53, 11.337], [1.698, 5.361, 7.606], [4.682, 0.027, 12.983], [2.68, 9.256, 7.987], [3.232, 3.87, 10.296], [2.625, 9.684, 11.211], [8.961, 1.517, 10.206], [7.784, 0.582, 7.466], [1.443, 4.853, 6.076], [3.001, 4.612, 5.565], [5.373, 3.551, 13.082], [8.394, 4.509, 5.061], [8.338, 4.94, 8.311], [3.43, 1.327, 7.26], [1.965, 6.646, 8.545], [0.536, 7.417, 8.602], [6.968, 9.217, 11.207], [4.382, 4.26, 7.863], [9.239, 4.099, 9.356], [0.031, 8.687, 7.732], [7.431, 8.528, 7.308], [2.552, 9.658, 9.579], [3.522, 0.451, 11.88], [5.653, 9.506, 12.157], [0.649, 3.451, 5.983], [0.347, 5.81, 5.272], [6.946, 9.675, 9.649], [4.195, 2.248, 6.172], [9.213, 5.822, 5.588], [9.158, 5.789, 7.214], [6.331, 3.532, 11.719], [9.852, 1.128, 5.74], [7.077, 4.955, 11.688], [9.951, 4.919, 16.151], [8.248, 0.815, 5.912], [3.086, 7.684, 7.927], [8.273, 8.459, 5.893], [10.147, 2.132, 8.015], [3.052, 5.236, 11.132], [4.335, 3.334, 9.255], [3.798, 1.894, 8.732], [8.568, 1.25, 11.741], [3.219, 8.317, 11.846], [4.482, 5.818, 11.587], [9.149, 1.105, 21.673], [5.226, 9.942, 22.374], [6.631, 9.408, 16.052], [3.952, 2.799, 23.571], [5.425, 6.262, 22.061], [10.334, 10.156, 19.695], [9.458, 8.054, 21.256], [3.659, 4.212, 19.455], [4.925, 0.802, 17.829], [9.652, 5.994, 19.902], [2.365, 0.858, 17.536], [2.845, 7.825, 23.318], [7.137, 4.464, 18.151], [1.057, 4.475, 21.878], [5.319, 2.729, 22.031], [7.779, 1.062, 23.209], [0.388, 6.471, 21.861], [2.113, 7.669, 17.788], [7.555, 2.437, 19.567], [8.782, 0.926, 19.05], [2.605, 4.478, 23.181], [3.406, 9.78, 23.766], [8.97, 3.945, 21.451], [7.153, 7.028, 20.943], [10.487, 2.673, 22.138], [3.679, 0.826, 19.447], [6.024, 8.211, 22.863], [6.874, 6.05, 23.558], [3.811, 4.382, 21.535], [6.34, 4.448, 21.654], [1.644, 9.43, 15.974], [8.739, 9.583, 23.171], [1.151, 8.42, 22.408], [0.744, 6.283, 18.52], [4.981, 2.573, 19.856], [6.162, 9.621, 17.943], [8.643, 4.154, 19.429], [8.0, 7.684, 22.733], [6.334, 2.817, 15.633], [9.148, 2.732, 23.691], [4.52, 3.877, 17.691], [1.474, 2.808, 23.743], [1.576, 6.234, 23.622], [1.129, 0.816, 22.203], [9.659, 1.406, 12.927], [8.396, 7.709, 19.41], [10.108, 2.62, 19.519], [4.48, 6.117, 19.641], [10.236, 9.912, 21.61], [3.879, 7.852, 21.66], [7.488, 1.04, 17.51], [3.019, 0.578, 15.605], [6.163, 0.119, 23.949], [6.151, 2.67, 17.973], [7.735, 9.646, 19.393], [1.507, 1.121, 14.55], [4.918, 9.671, 20.096], [3.578, 7.976, 19.528], [0.979, 9.642, 18.005], [2.368, 9.704, 19.487], [7.911, 4.376, 23.056], [0.786, 5.91, 16.272], [6.442, 1.001, 21.644], [4.653, 8.319, 17.866], [1.97, 4.677, 18.43], [6.673, 2.815, 23.539], [9.304, 6.108, 23.069], [3.829, 1.003, 21.695], [4.03, 6.09, 23.58], [1.943, 7.424, 15.613], [2.704, 1.198, 23.342], [1.685, 6.834, 20.227], [0.748, 7.116, 11.742], [5.668, 1.112, 13.643], [8.504, 1.605, 15.333], [7.366, 2.314, 12.031], [0.756, 7.802, 14.076], [5.403, 6.047, 16.983], [10.209, 0.822, 17.49], [8.74, 5.784, 15.603], [7.996, 7.907, 15.567], [6.395, 7.077, 14.419], [0.294, 9.949, 13.803], [2.045, 5.106, 12.354], [6.857, 7.596, 11.299], [3.646, 6.758, 15.002], [10.299, 3.425, 15.678], [1.026, 2.703, 17.833], [7.263, 7.547, 17.804], [10.051, 8.031, 18.095], [1.489, 2.75, 12.604], [4.77, 7.251, 13.115]]}, "structure_after_r2SCAN": {"cell_angstrom": [10.5, 10.5, 29.0], "elements": "O O O Si O O O Si Si Si O O O O Si O O O O O O O O O O Si Si O O O Si Si O Si O O Si O O O Si Si Si O Si O O Si O O O O O O O O Si O Si O O Si Si O Si O Si Si O Si O O O Hf O O Hf O O Hf O O O Hf O O Hf Hf Hf O O Hf Hf O O O Hf Hf O O O O O O O Hf O Hf Hf Hf O O O O O O O Hf O O Hf O O Hf O Hf O O O Hf Hf O Hf O O O O O O O O Hf Hf O Sr O Sr O O Sr O O Ce O Ce O O O O Ce O O Sr Ce", "tags": "10011101101011011000001010011010111000100000101001110010001011000011011122122111111212222111221121222212211112121222111122112111111121211222212111111111111111111111", "positions_angstrom": [[7.991, 10.201, 11.87], [8.244, 7.063, 5.051], [1.873, 1.411, 6.87], [4.983, 2.702, 14.174], [3.478, 2.454, 14.663], [2.303, 6.243, 10.018], [1.326, 9.439, 7.139], [7.684, 6.23, 10.869], [9.954, 2.648, 9.552], [7.905, 9.722, 8.347], [0.974, 9.971, 11.61], [9.821, 8.393, 6.329], [1.8, 2.659, 19.194], [3.695, 9.947, 14.132], [4.308, 3.884, 6.26], [9.295, 4.812, 17.324], [5.629, 3.311, 10.128], [9.495, 9.501, 8.676], [7.973, 9.884, 5.136], [5.726, 4.216, 5.536], [7.394, 2.097, 5.404], [3.8, 10.243, 7.365], [8.95, 9.652, 14.793], [7.485, 3.846, 7.453], [7.484, 5.963, 9.259], [7.238, 3.66, 5.84], [0.405, 1.994, 6.62], [0.603, 2.753, 10.609], [9.133, 6.479, 11.374], [1.698, 5.361, 7.606], [4.531, 0.095, 12.897], [2.68, 9.256, 7.987], [3.152, 3.848, 10.265], [2.507, 9.847, 11.126], [8.838, 1.556, 10.143], [7.784, 0.582, 7.466], [1.443, 4.853, 6.076], [3.001, 4.612, 5.565], [5.13, 3.655, 12.862], [8.394, 4.509, 5.061], [8.338, 4.94, 8.311], [3.43, 1.327, 7.26], [1.965, 6.646, 8.545], [0.536, 7.417, 8.602], [6.856, 9.246, 11.184], [4.382, 4.26, 7.863], [9.251, 4.12, 9.348], [0.031, 8.687, 7.732], [7.431, 8.528, 7.308], [2.479, 9.729, 9.52], [3.477, 0.548, 11.731], [5.538, 9.534, 12.142], [0.649, 3.451, 5.983], [0.347, 5.81, 5.272], [6.904, 9.68, 9.624], [4.195, 2.248, 6.172], [9.213, 5.822, 5.588], [9.158, 5.789, 7.214], [6.214, 3.61, 11.613], [9.852, 1.128, 5.74], [7.02, 4.988, 11.68], [9.529, 5.095, 15.683], [8.248, 0.815, 5.912], [3.086, 7.684, 7.927], [8.273, 8.459, 5.893], [10.147, 2.132, 8.015], [3.022, 5.222, 11.08], [4.278, 3.349, 9.228], [3.798, 1.894, 8.732], [8.393, 1.32, 11.657], [3.054, 8.451, 11.754], [4.477, 5.865, 11.357], [8.542, 1.305, 21.221], [4.619, 10.142, 21.922], [6.369, 9.679, 15.668], [3.345, 2.999, 23.119], [4.818, 6.463, 21.609], [9.731, 10.336, 19.25], [8.858, 8.253, 20.816], [3.038, 4.412, 19.011], [4.215, 0.947, 17.232], [9.055, 6.191, 19.453], [1.704, 1.055, 17.257], [2.238, 8.025, 22.866], [6.541, 4.713, 17.787], [0.45, 4.675, 21.426], [4.712, 2.929, 21.579], [7.172, 1.263, 22.757], [-0.219, 6.672, 21.409], [1.522, 7.854, 17.466], [6.973, 2.682, 19.178], [8.171, 1.136, 18.696], [1.998, 4.678, 22.729], [2.799, 9.98, 23.314], [8.379, 4.163, 21.012], [6.549, 7.217, 20.495], [9.88, 2.874, 21.686], [3.048, 1.023, 19.007], [5.418, 8.411, 22.411], [6.267, 6.25, 23.106], [3.204, 4.582, 21.084], [5.733, 4.648, 21.202], [1.367, 9.601, 15.688], [8.132, 9.784, 22.72], [0.544, 8.62, 21.956], [0.15, 6.46, 18.102], [4.372, 2.735, 19.395], [5.626, 9.801, 17.502], [8.081, 4.36, 18.996], [7.393, 7.884, 22.281], [5.934, 3.048, 15.428], [8.541, 2.932, 23.239], [3.918, 4.071, 17.267], [0.867, 3.008, 23.291], [0.969, 6.434, 23.17], [0.522, 1.016, 21.751], [9.407, 1.515, 12.897], [7.807, 7.911, 19.007], [9.523, 2.818, 19.104], [3.878, 6.322, 19.178], [9.63, 10.113, 21.158], [3.272, 8.052, 21.208], [6.782, 1.193, 17.248], [2.801, 0.723, 15.493], [5.556, 0.32, 23.497], [5.58, 2.928, 17.584], [7.15, 9.831, 19.018], [1.232, 1.324, 14.457], [4.328, 9.894, 19.607], [2.999, 8.179, 19.067], [0.39, 9.83, 17.591], [1.75, 9.877, 19.102], [7.304, 4.576, 22.604], [0.272, 6.176, 15.888], [5.835, 1.201, 21.192], [4.035, 8.568, 17.363], [1.361, 4.854, 17.985], [6.066, 3.015, 23.087], [8.697, 6.308, 22.617], [3.222, 1.203, 21.243], [3.423, 6.291, 23.128], [1.612, 7.588, 15.326], [2.098, 1.399, 22.89], [1.088, 6.986, 19.812], [0.676, 7.298, 11.479], [5.476, 1.223, 13.574], [7.766, 1.298, 15.007], [7.176, 2.346, 11.974], [0.576, 8.005, 13.743], [4.887, 6.238, 16.608], [9.54, 1.019, 17.07], [8.304, 5.86, 15.048], [7.699, 8.009, 15.342], [5.987, 7.17, 14.389], [0.133, 10.177, 13.617], [2.087, 5.287, 12.361], [6.833, 7.632, 11.302], [3.29, 6.843, 14.768], [10.076, 3.658, 15.213], [0.415, 2.868, 17.378], [6.64, 7.77, 17.43], [9.426, 8.201, 17.622], [0.888, 3.223, 12.879], [4.495, 7.258, 12.941]]}, "run_times": ["melt and quench of 2 cells with the learned potential PET-MAD, 64 runs (164 atoms): 2,319 to 6,924 s each on 4 vCPUs (AMD EPYC, Intel Xeon).", "r²SCAN relaxation, 128 runs (164 atoms): 512 to 8,379 s each on 16 vCPUs (AMD EPYC, Intel Xeon).", "HSE06 single point, 4 runs (164 atoms): 915 to 1,430 s each on 16 vCPUs (Intel Xeon)."]}